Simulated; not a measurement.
{"formula": "CeVO4", "space_group": "I4_1/amd", "property": "Bader charges", "method": {"name": "r²SCAN+U (U = 1 eV on Ce and 1 eV on V), with Bader's analysis of the density", "program": "our DFT code", "known_error": "In our tests on over 100 crystals, our DFT code's and VASP's mean charges of an element differed by 0.01 e in the median, and by about 0.3 e at most, in perchlorates, where our DFT code's match a calculation with all the electrons."}, "notes": ["A Bader charge is not an oxidation state: in a salt it's usually smaller, and in an alloy it also counts how the atoms share the space.", "Our own script averages the atoms' charges, and gives any maximum of the density on a bond between two like atoms of a non-metal or metalloid to those atoms.", "The remaining notes are on the crystal's structure and ground state.", "In our tests on UO₂, CeO₂ and CeF₃, the gap in r²SCAN+U was about 1 to 3 eV too narrow (against the measured gaps in Chen and Kaltsoyannis, J. Phys. Chem. C 126, 11426, 2022; Lukens et al., Chemical Science, 2023; and Itoh et al., Journal of Luminescence, 2009).", "r²SCAN+U can choose the wrong magnetic order, or give one to a crystal that really has none."], "caution": "The crystal's structure or ground state is in some doubt; see the notes after the results.", "values": {"mean_charges_e": {"Ce": 2.27, "V": 2.27, "O": -1.13}, "mean_basin_volumes_Å3": {"Ce": 17.0, "V": 7.6, "O": 16.1}}, "structure": {"origin_choice": 2, "cell": {"a": 7.409, "c": 6.483}, "sites": [["Ce", "4a", 0, 0.75, 0.125], ["V", "4b", 0, 0.25, 0.375], ["O", "16h", 0, 0.0718, 0.2065]], "relaxed_in": "r²SCAN+U (U = 1 eV on Ce and 1 eV on V)", "starting_structure": "a measured one from the Crystallography Open Database"}, "ground_state": {"method": "r²SCAN+U", "program": "our DFT code", "energy_above_hull_meV_per_atom": 0, "magnetic_order": "antiferromagnetic", "kind_of_order_is_decided_in_this_method": false}, "notes_on_the_results": {"notes": ["The remaining notes are on the crystal's structure and ground state.", "The magnetic order is undecided, since the lowest states are too close to rank with confidence.", "The gap depends on the order: in r²SCAN+U and on the same k-points, another state, with a net moment of 1.0 μB per formula unit, has a gap that is 0.06 eV narrower."]}, "run_times": {"this_property": ["Our DFT code, r²SCAN+U single point with Bader charges (12 atoms, 6×6×6 k-mesh, spin-polarised): 59 s on 4 vCPUs (AMD EPYC)."]}}